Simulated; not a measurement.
{"material": "amorphous SiO₂/largely crystalline HfO₂ with an oxide layer of 50% Ga and 50% Tc", "family": "dipole layers between amorphous silica and largely crystalline hafnia", "design": {"dopant": "Ga", "codopant": "Tc", "share": 50}, "added_cations_1e14_per_cm2": {"Ga": 3.63, "Tc": 3.63}, "method": "Learned potentials made this structure. NEP89 quenched the two films, and PET-MAD relaxed them, and then, with every mass set to 25 u, melted the middle of the stack at 5000 K, held it at 3200 K for 4.5 ps, cooled it to 1400 K in 9 ps and then to 100 K, and relaxed it. r²SCAN at 500 eV (PAW, Γ point, dipole correction) then relaxed it for up to 12 steps, towards 0.12 eV/Å. Atoms tagged 0 stayed where the potentials put them, and those tagged 2 moved as one body. The undoped stacks' and crystalline oxides' values were calculated beforehand in the DFT code, with the same PAW files. A threshold shift is the vacuum step of a blank, which is the same stack with a layer of HfO₂, less this stack's. In trials with Tc alone, no chain of bonds joined the silica to the hafnia in 8 of 11 cells. The shift of such a cell is that of two separate faces with the oxide between them, and not of a bonded gate stack.", "check_against_measurements": "This method missed its check: for six elements, differences between mean shifts were 0.32 V off, where 0.25 was allowed and predicting no change gives 0.44. That supports a large change's direction, and not its size. The other quantities are unchecked. No measured shift was compared for Ga. No measured shift was compared for Tc.", "limits": "There is no silicon channel, gate metal or fixed charge, and the layer was put at the interface by hand. The potentials have no explicit long-range electrostatics. PET-MAD's energies favour large dipoles more than r²SCAN's do, so it probably exaggerates differences between layers. The slab's free faces can set its gap. The melt's height is fixed by an assumed volume for each oxide, which the added thickness mostly repeats.", "note": "This is one small glass. Its step scatters from glass to glass by 0.6 to 1.2 V, depending on the layer, so only the mean of many is a prediction. A state's shares are as the DFT code divides it among the atoms, and another division would give other shares.", "zero_of_the_shifts": "The blank only adds HfO₂ to HfO₂, which should shift nothing, yet its vacuum step lies 0.26 ± 0.05 V from that of the stack with no layer, for an unknown cause. So the zero of these shifts is unsure by about that much, and those from the blank were mostly more negative than the measured ones. This layer's mean shift is negative from the blank and positive from the stack with no layer, so the calculation doesn't show which way it moves a threshold.", "threshold_shift_of_all_cells_V": {"mean": -0.066, "standard_error": 0.079, "cells": 108, "mean_from_the_stack_with_no_layer": 0.228}, "r2SCAN": {"vacuum_step_hafnia_less_silica_eV": -1.082, "slab_gap_eV": 1.047, "highest_filled_state_shares": {"O": 0.95, "Si": 0.0, "Hf": 0.03, "Ga": 0.01, "Tc": 0.01}, "lowest_empty_state_shares": {"O": 0.49, "Si": 0.01, "Hf": 0.01, "Ga": 0.0, "Tc": 0.49}, "threshold_shift_V": -0.526, "largest_force_left_eV_per_angstrom": 0.297, "dopants": {"Ga": {"effective_coordination_number": 3.96, "oxygen_bond_angstrom": 1.861, "share_of_its_oxygens_on_Si": 0.18, "share_of_its_oxygens_on_Hf": 0.76}, "Tc": {"effective_coordination_number": 4.08, "oxygen_bond_angstrom": 1.751, "share_of_its_oxygens_on_Si": 0.17, "share_of_its_oxygens_on_Hf": 0.44}}, "Si_O_Si_bridges": 45, "oxygens_on_one_Si": 6, "O_O_bonds": 0}, "structure_from_the_learned_potentials": {"cell_angstrom": [10.5, 10.5, 30.0], "elements": "O O O Si O Si O Si O O O Si Si O Si O Si O O Si O O O Si Si O O O Si Si O Si O Si O Si O Si O Si O O Si O Si O O O O Si O O O O O O O O O O Si O Si O Si O O O O O Si O Hf Hf O Hf O O O O O O Hf O Hf Hf O Hf O Hf O O O O O Hf Hf Hf O O Hf O Hf O O O O Hf Hf O O O Hf O O O Hf O O Hf O O O Hf O O O O O O Hf O Hf O O O Hf O O Hf O O Hf O O Ga O O O O Ga O O O O O O Tc O Tc O O Tc O O O O O Tc Ga O Ga", "tags": "1110100110100011111010010000001110010101011001001011010100111100100011102221121221221211112211121112121211212121221211222122212121112122121212211111111111111111111111111111", "positions_angstrom": [[2.436, 6.031, 9.794], [4.851, 1.504, 12.179], [4.565, 0.52, 9.668], [3.048, 6.274, 8.27], [5.598, 5.675, 9.737], [3.704, 4.766, 5.804], [3.866, 1.414, 7.315], [3.646, 1.173, 13.198], [0.599, 7.536, 11.383], [5.513, 8.206, 5.19], [8.542, 2.895, 13.502], [8.765, 9.824, 6.122], [5.03, 0.634, 8.132], [2.208, 0.648, 5.366], [2.134, 7.356, 10.733], [10.233, 5.631, 17.551], [5.646, 7.107, 8.855], [8.416, 8.632, 11.391], [8.912, 1.881, 9.565], [8.962, 6.721, 6.314], [3.374, 7.429, 11.813], [8.94, 5.704, 7.593], [10.147, 10.12, 5.278], [4.67, 7.678, 12.79], [7.987, 1.631, 8.109], [7.657, 6.452, 5.343], [0.04, 3.918, 8.75], [5.44, 9.821, 7.24], [5.764, 9.775, 5.633], [8.961, 4.293, 8.39], [4.162, 0.373, 14.447], [6.871, 9.101, 11.022], [1.488, 0.478, 9.67], [3.611, 1.467, 5.714], [2.461, 5.691, 5.201], [6.404, 4.325, 10.259], [8.666, 0.412, 7.312], [10.069, 2.95, 10.168], [1.766, 6.825, 7.448], [1.124, 9.57, 8.965], [6.324, 6.992, 7.387], [7.777, 4.471, 9.446], [5.523, 1.325, 10.74], [6.371, 1.542, 8.182], [6.106, 6.777, 5.782], [0.082, 10.136, 11.764], [8.414, 3.063, 7.46], [5.112, 5.533, 5.378], [2.202, 8.604, 9.689], [1.471, 6.856, 5.839], [6.788, 0.245, 10.847], [10.155, 9.03, 9.438], [4.819, 0.511, 5.038], [2.088, 4.035, 16.096], [8.879, 8.308, 6.718], [5.675, 2.866, 10.156], [3.632, 4.993, 7.425], [3.628, 3.132, 5.392], [4.195, 8.081, 14.246], [0.661, 2.25, 11.135], [10.017, 8.776, 11.047], [6.417, 8.26, 9.692], [1.202, 9.896, 5.784], [1.726, 8.403, 5.305], [8.359, 4.071, 12.46], [1.096, 9.805, 7.389], [4.09, 7.516, 8.468], [7.354, 10.024, 5.306], [9.462, 4.015, 11.281], [2.426, 0.589, 12.283], [1.191, 0.718, 11.25], [10.402, 6.494, 5.572], [4.091, 9.442, 24.528], [9.348, 9.437, 24.54], [5.238, 0.689, 24.962], [1.291, 9.35, 20.32], [0.977, 8.15, 18.542], [0.312, 2.437, 23.144], [7.462, 6.076, 18.749], [5.564, 5.941, 23.143], [5.234, 4.192, 24.957], [1.87, 7.649, 21.27], [4.087, 5.938, 24.528], [8.094, 2.437, 22.957], [0.409, 4.995, 19.357], [1.429, 0.689, 23.426], [7.826, 4.536, 15.835], [10.032, 1.727, 18.571], [4.833, 6.259, 20.334], [7.095, 0.506, 17.29], [0.315, 9.439, 23.145], [8.089, 5.94, 22.957], [1.607, 0.675, 21.288], [5.901, 3.903, 18.324], [8.96, 7.817, 17.192], [1.424, 7.688, 23.422], [8.082, 5.938, 20.722], [2.961, 7.604, 17.918], [7.21, 7.691, 21.262], [2.798, 0.694, 24.901], [7.787, 4.16, 17.851], [10.491, 7.683, 24.955], [3.026, 5.909, 20.907], [5.234, 7.689, 24.959], [7.625, 1.979, 18.74], [9.549, 1.487, 20.502], [8.052, 0.689, 24.919], [6.805, 7.739, 17.602], [4.089, 2.438, 24.53], [7.362, 1.663, 15.817], [2.837, 5.935, 22.939], [7.113, 9.292, 18.868], [1.425, 4.187, 23.423], [2.843, 9.45, 22.94], [0.971, 0.227, 18.537], [5.569, 9.442, 23.149], [7.877, 2.379, 20.741], [1.06, 3.005, 19.162], [2.794, 4.19, 24.896], [9.346, 2.434, 24.54], [0.309, 5.936, 23.14], [0.34, 8.745, 15.979], [8.049, 7.69, 24.914], [6.679, 4.19, 23.439], [10.491, 4.186, 24.958], [9.432, 2.994, 17.098], [2.842, 2.437, 22.939], [2.25, 5.895, 19.04], [2.795, 7.691, 24.891], [1.442, 4.374, 21.273], [7.926, 9.473, 20.728], [5.58, 4.263, 14.647], [9.343, 5.935, 24.539], [3.365, 1.452, 19.392], [8.048, 4.188, 24.913], [8.098, 9.447, 22.958], [2.32, 2.528, 20.745], [10.495, 0.686, 24.96], [9.779, 9.265, 20.244], [6.684, 0.69, 23.443], [6.265, 9.349, 16.285], [5.568, 2.439, 23.15], [6.679, 7.69, 23.44], [9.938, 6.29, 20.495], [6.632, 6.768, 15.593], [4.616, 9.399, 15.39], [2.536, 1.332, 16.809], [5.749, 8.731, 12.144], [8.948, 4.048, 19.652], [4.897, 7.261, 17.724], [8.672, 2.84, 15.325], [6.914, 0.682, 21.275], [3.861, 3.856, 20.695], [9.097, 0.182, 17.492], [3.036, 2.598, 13.794], [5.631, 6.352, 13.081], [1.84, 6.727, 16.402], [3.295, 0.393, 17.966], [3.294, 9.313, 16.74], [1.629, 3.392, 14.622], [4.988, 0.646, 17.656], [10.054, 6.376, 14.875], [0.059, 7.005, 16.321], [8.184, 5.467, 13.408], [0.255, 2.385, 14.881], [6.833, 4.229, 21.201], [3.134, 9.348, 19.194], [6.874, 4.237, 11.804], [6.643, 5.518, 14.41], [10.25, 9.302, 17.75], [1.147, 4.657, 13.64], [5.341, 4.557, 19.878]]}, "structure_after_r2SCAN": {"cell_angstrom": [10.5, 10.5, 30.0], "elements": "O O O Si O Si O Si O O O Si Si O Si O Si O O Si O O O Si Si O O O Si Si O Si O Si O Si O Si O Si O O Si O Si O O O O Si O O O O O O O O O O Si O Si O Si O O O O O Si O Hf Hf O Hf O O O O O O Hf O Hf Hf O Hf O Hf O O O O O Hf Hf Hf O O Hf O Hf O O O O Hf Hf O O O Hf O O O Hf O O Hf O O O Hf O O O O O O Hf O Hf O O O Hf O O Hf O O Hf O O Ga O O O O Ga O O O O O O Tc O Tc O O Tc O O O O O Tc Ga O Ga", "tags": "1110100110100011111010010000001110010101011001001011010100111100100011102221121221221211112211121112121211212121221211222122212121112122121212211111111111111111111111111111", "positions_angstrom": [[2.421, 6.06, 9.795], [4.906, 1.474, 12.165], [4.559, 0.518, 9.663], [3.048, 6.274, 8.27], [5.576, 5.695, 9.721], [3.704, 4.766, 5.804], [3.866, 1.414, 7.315], [3.59, 1.435, 13.097], [0.543, 7.574, 11.326], [5.513, 8.206, 5.19], [8.598, 3.118, 13.526], [8.765, 9.824, 6.122], [5.03, 0.634, 8.132], [2.208, 0.648, 5.366], [2.078, 7.406, 10.689], [10.005, 6.069, 17.294], [5.642, 7.122, 8.846], [8.39, 8.684, 11.386], [8.893, 1.913, 9.576], [8.962, 6.721, 6.314], [3.308, 7.599, 11.746], [8.94, 5.704, 7.593], [10.147, 10.12, 5.278], [4.557, 7.913, 12.73], [7.987, 1.631, 8.109], [7.657, 6.452, 5.343], [0.04, 3.918, 8.75], [5.44, 9.821, 7.24], [5.764, 9.775, 5.633], [8.961, 4.293, 8.39], [3.922, 0.792, 14.486], [6.865, 9.158, 10.977], [1.449, 0.539, 9.662], [3.611, 1.467, 5.714], [2.461, 5.691, 5.201], [6.374, 4.343, 10.224], [8.666, 0.412, 7.312], [10.037, 2.995, 10.175], [1.766, 6.825, 7.448], [1.078, 9.631, 8.96], [6.324, 6.992, 7.387], [7.75, 4.481, 9.419], [5.532, 1.341, 10.706], [6.371, 1.542, 8.182], [6.106, 6.777, 5.782], [0.082, 10.17, 11.764], [8.414, 3.063, 7.46], [5.112, 5.533, 5.378], [2.147, 8.634, 9.629], [1.471, 6.856, 5.839], [6.823, 0.294, 10.766], [10.101, 9.124, 9.432], [4.819, 0.511, 5.038], [2.839, 4.638, 15.648], [8.879, 8.308, 6.718], [5.643, 2.889, 10.131], [3.632, 4.993, 7.425], [3.628, 3.132, 5.392], [4.063, 8.426, 14.14], [0.6, 2.301, 11.156], [9.983, 8.831, 11.034], [6.422, 8.276, 9.671], [1.202, 9.896, 5.784], [1.726, 8.403, 5.305], [8.324, 4.224, 12.422], [1.096, 9.805, 7.389], [4.09, 7.516, 8.468], [7.354, 10.024, 5.306], [9.434, 4.11, 11.253], [2.414, 0.719, 12.234], [1.156, 0.782, 11.24], [10.402, 6.494, 5.572], [3.699, 9.964, 24.305], [8.956, 9.959, 24.317], [4.846, 1.21, 24.739], [1.048, 9.857, 20.1], [0.705, 8.655, 18.299], [-0.08, 2.958, 22.921], [7.021, 6.469, 18.598], [5.172, 6.462, 22.92], [4.842, 4.713, 24.734], [1.452, 8.13, 21.062], [3.695, 6.46, 24.304], [7.702, 2.959, 22.734], [0.009, 5.407, 19.115], [1.037, 1.21, 23.203], [7.705, 4.962, 15.737], [9.868, 2.045, 18.441], [4.272, 6.924, 19.87], [6.754, 0.964, 17.165], [-0.077, 9.96, 22.922], [7.697, 6.462, 22.734], [1.209, 1.213, 21.066], [5.415, 4.516, 17.962], [8.584, 8.144, 17.048], [1.032, 8.209, 23.199], [7.704, 6.449, 20.531], [2.749, 8.035, 17.877], [6.897, 8.231, 21.03], [2.406, 1.215, 24.678], [7.338, 4.475, 17.708], [10.099, 8.205, 24.732], [2.579, 6.402, 20.698], [4.842, 8.211, 24.736], [6.988, 2.509, 18.59], [8.992, 1.727, 20.227], [7.66, 1.211, 24.696], [6.516, 8.163, 17.411], [3.697, 2.96, 24.307], [7.028, 2.246, 15.79], [2.445, 6.457, 22.716], [6.798, 9.74, 18.698], [1.033, 4.708, 23.2], [2.451, 9.971, 22.717], [0.888, 0.737, 18.386], [5.177, 9.963, 22.926], [7.44, 2.862, 20.537], [0.746, 3.44, 19.033], [2.402, 4.712, 24.673], [8.954, 2.956, 24.317], [-0.083, 6.458, 22.917], [-0.103, 9.161, 15.838], [7.657, 8.211, 24.69], [6.287, 4.711, 23.216], [10.099, 4.707, 24.735], [9.203, 3.315, 17.022], [2.45, 2.958, 22.716], [1.814, 6.336, 18.839], [2.403, 8.212, 24.668], [1.089, 4.856, 21.068], [7.634, 10.045, 20.523], [5.547, 4.476, 14.576], [8.951, 6.457, 24.316], [3.13, 1.898, 19.268], [7.656, 4.71, 24.69], [7.706, 9.968, 22.734], [2.069, 3.03, 20.556], [10.103, 1.208, 24.737], [9.464, 9.69, 19.838], [6.292, 1.212, 23.22], [6.033, 9.798, 16.119], [5.176, 2.961, 22.926], [6.287, 8.212, 23.217], [9.561, 6.722, 20.237], [6.44, 7.099, 15.408], [4.333, 9.746, 15.335], [2.298, 1.879, 16.643], [5.716, 8.86, 12.082], [8.559, 4.43, 19.458], [4.593, 7.74, 17.281], [8.493, 3.244, 15.311], [6.486, 1.171, 21.075], [3.548, 4.444, 20.467], [8.789, 0.586, 17.412], [3.083, 2.995, 13.324], [5.428, 6.524, 13.033], [1.665, 7.226, 16.235], [2.958, 0.872, 17.799], [2.948, 9.774, 16.64], [2.021, 4.125, 14.279], [4.678, 1.041, 17.517], [9.975, 6.788, 14.64], [-0.087, 7.444, 16.101], [8.074, 5.672, 13.277], [0.547, 3.425, 14.738], [6.4, 4.767, 20.943], [2.876, 9.751, 19.115], [6.831, 4.28, 11.776], [6.54, 5.782, 14.308], [9.618, 9.482, 17.825], [1.721, 5.462, 13.306], [4.94, 5.216, 19.531]]}, "run_times": ["melt and quench of 2 cells with the learned potential PET-MAD, 64 runs (172 atoms): 3,094 to 6,171 s each on 4 vCPUs (AMD EPYC, Intel Xeon).", "r²SCAN relaxation, 128 runs (172 atoms): 133 to 1,219 s each on 16 vCPUs (AMD EPYC, Intel Xeon).", "HSE06 single point, 4 runs (172 atoms): 680 to 1,584 s each on 16 vCPUs (AMD EPYC, Intel Xeon)."]}